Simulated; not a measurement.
{"formula": "C9H11CuNO3", "space_group": "P-1", "property": "relaxed structure and formation energy", "method": {"name": "r²SCAN+rVV10", "program": "dft", "known_error": "On molecular and organic crystals with hydrogen in our tests, none with a Hubbard U, it put 14 formation energies 0.1 eV per atom below their measured enthalpies, and made volumes 5% too small, on average. Its competing phases and elements may have used any of our builds. Put on one zero, their energies agreed within 0.13 meV per atom in nine of ten, but about one magnetic run in fifty ended in another state."}, "notes": ["The hull is built from a list of measured and predicted phases of these elements, in the same method. Most of those were relaxed by a learned potential and then loosely by DFT, which in a few left the potential's cell as it was.", "In our tests the cohesive energies of 22 transition metals missed by 0.4 eV per atom on average, and a compound carries its elements' errors in proportion.", "The formation energy leaves out zero-point energy, which matters with so much hydrogen.", "The cohesive energy is relative to free atoms, and not to free molecules.", "An organic compound can lie far above the hull and still keep, since its bonds change only over high barriers.", "The groups are judged by their atoms' distances, and leave out bonds to metals.", "A label such as H1 counts that element's sites, in the structure's order.", "The formation energy is relative to N₂ molecules, H₂ molecules, fcc Cu, graphite and O₂ molecules.", "Our list of phases has no other structure of this formula, so none was compared.", "r²SCAN binds monovalent Cu in oxides too weakly against divalent Cu and the metal, by about 0.1 eV for each Cu atom in our test against measurement. So it makes Cu₂O unstable against CuO and Cu, though the real one is stable.", "Without a U, the gap in r²SCAN+rVV10 of a compound with moments on an open d shell can be several times too narrow.", "r²SCAN+rVV10 can choose the wrong magnetic order, or give one to a crystal that really has none."], "caution": "Some of these results are doubtful; see the notes after them.", "structure": {"cell": {"a": 7.225, "b": 7.8, "c": 8.513, "alpha": 99.83, "beta": 103.74, "gamma": 95.06}, "sites": [["N", "2i", 0.2164, 0.3669, 0.4823], ["H", "2i", 0.0236, 0.9237, 0.1302], ["H", "2i", 0.1069, 0.8964, 0.8415], ["H", "2i", 0.2095, 0.1814, 0.098], ["H", "2i", 0.2365, 0.5308, 0.7033], ["H", "2i", 0.2249, 0.4799, 0.1217], ["H", "2i", 0.28, 0.8078, 0.596], ["H", "2i", 0.2681, 0.7815, 0.2979], ["H", "2i", 0.3286, 0.1093, 0.2758], ["H", "2i", 0.3042, 0.7271, 0.0041], ["H", "2i", 0.4802, 0.6187, 0.9259], ["H", "2i", 0.4597, 0.8428, 0.9159], ["Cu", "2i", 0.1385, 0.1678, 0.5772], ["C", "2i", 0.0226, 0.0478, 0.2132], ["C", "2i", 0.2035, 0.1703, 0.2228], ["C", "2i", 0.2154, 0.3501, 0.3217], ["C", "2i", 0.2378, 0.5281, 0.576], ["C", "2i", 0.2295, 0.4983, 0.2519], ["C", "2i", 0.2591, 0.6802, 0.5154], ["C", "2i", 0.2523, 0.6646, 0.3489], ["C", "2i", 0.4109, 0.1966, 0.842], ["C", "2i", 0.4509, 0.7422, -0.0099], ["O", "2i", 0.0192, 0.0154, 0.3686], ["O", "2i", 0.2655, 0.2802, 0.8064], ["O", "2i", 0.4396, 0.0702, 0.7441]], "relaxed_in": "r²SCAN+rVV10", "before_relaxation": {"source": "a measured one from the Crystallography Open Database", "space_group": "P-1", "cell": {"a": 7.702, "b": 7.894, "c": 8.698, "alpha": 100.46, "beta": 106.16, "gamma": 93.14}, "sites": [["N", "2i", 0.2096, 0.3591, 0.4945], ["H", "2i", 0.0165, 0.9418, 0.147], ["H", "2i", 0.0779, 0.884, 0.8249], ["H", "2i", 0.2141, 0.1665, 0.1347], ["H", "2i", 0.2212, 0.5328, 0.6944], ["H", "2i", 0.258, 0.4742, 0.1705], ["H", "2i", 0.2837, 0.7791, 0.6003], ["H", "2i", 0.3006, 0.7518, 0.3354], ["H", "2i", 0.3047, 0.1003, 0.2988], ["H", "2i", 0.3339, 0.7784, 0.0088], ["H", "2i", 0.45, 0.6248, 0.9645], ["H", "2i", 0.4882, 0.8101, 0.9229], ["Cu", "2i", 0.1343, 0.1589, 0.5824], ["C", "2i", 0.025, 0.0535, 0.2234], ["C", "2i", 0.203, 0.1605, 0.2443], ["C", "2i", 0.2221, 0.3421, 0.3418], ["C", "2i", 0.2311, 0.5203, 0.5866], ["C", "2i", 0.2532, 0.4877, 0.2799], ["C", "2i", 0.2668, 0.668, 0.5309], ["C", "2i", 0.2772, 0.6522, 0.3767], ["C", "2i", 0.4084, 0.1925, 0.8339], ["C", "2i", 0.454, 0.7502, 0.0013], ["O", "2i", 0.0117, 0.0215, 0.3727], ["O", "2i", 0.2623, 0.2647, 0.8102], ["O", "2i", 0.437, 0.0813, 0.7288]]}}, "values": {"formation_energy_eV_per_atom": -0.283, "energy_above_hull_meV_per_atom": 188, "cohesive_energy_eV_per_atom": 4.78, "band_gap_eV": 1.91, "gap_is_direct": true, "least_direct_gap_eV": 1.91, "density_g_per_cm3": 1.79, "volume_Å3_per_atom": 9.1, "magnetic_order": "antiferromagnetic", "kind_of_order_is_decided_in_this_method": true, "net_moment_μB_per_formula_unit": 0.0, "covalent_groups_of_non_metals_per_formula_unit": {"C7H8NO": 1, "C2H3O2": 1}, "dimensions_of_bonding": 0, "is_polar": false, "nearest_neighbours_Å": {"H–C": 1.08, "C–O": 1.24, "N–C": 1.34, "Cu–O": 1.92}, "neighbours": {"N": "2 C at 1.34 and 1.35 Å (119° apart) and 1 Cu at 1.97 Å", "H1, H2, H3, H4, H5, H6, H7, H8, H9, H10 and H11": "1 C at 1.08 to 1.10 Å", "Cu": "4 O (3 at 1.92 to 1.96 and 1 at 2.55 Å) and 1 N at 1.97 Å", "C1": "2 H at 1.10 Å (107° apart), 1 O at 1.39 Å and 1 C at 1.53 Å (O–C–C 111°)", "C2": "2 H at 1.09 and 1.10 Å (107° apart) and 2 C at 1.49 and 1.53 Å (C–C–C 114°)", "C3": "1 N at 1.35 Å and 2 C at 1.39 and 1.49 Å", "C4": "1 H at 1.08 Å, 1 N at 1.34 Å and 1 C at 1.38 Å (N–C–C 123°)", "C5, C6 and C7": "1 H at 1.08 Å and 2 C at 1.38 to 1.39 Å (C–C–C 118 to 120°)", "C8": "2 O at 1.24 and 1.29 Å (123° apart) and 1 C at 1.51 Å", "C9": "3 H at 1.09 Å and 1 C at 1.51 Å", "O1": "1 C at 1.39 Å and 2 Cu at 1.92 and 1.93 Å", "O2": "1 C at 1.29 Å and 1 Cu at 1.96 Å (C–O–Cu 103°)", "O3": "1 C at 1.24 Å and 1 Cu at 2.55 Å (C–O–Cu 77°)"}, "shortest_distances_of_other_pairs_Å": {"Cu–C": 2.58, "Cu–Cu": 3.04}, "lowest_mixture_of_other_formulas": [{"formula": "C", "share_of_atoms": 0.34}, {"formula": "NH3·H2O", "space_group": "Pbca", "share_of_atoms": 0.28, "formation_energy_eV_per_atom": -0.675}, {"formula": "H2O", "space_group": "R-3", "share_of_atoms": 0.24, "formation_energy_eV_per_atom": -1.067, "structure_is_from": "the Materials Project"}, {"formula": "CH4", "space_group": "I-43m", "share_of_atoms": 0.1, "formation_energy_eV_per_atom": -0.258, "structure_is_from": "the Materials Project"}, {"formula": "Cu", "share_of_atoms": 0.04}], "energy_above_that_mixture_meV_per_atom": 188}, "measured": ["Measured at 150 K: a = 7.702 Å, b = 7.894 Å, c = 8.698 Å, α = 100.46°, β = 106.16° and γ = 93.14° (Mobin et al., Dalton transactions, 2010; COD 7024579). The relaxed volume is 8.3% smaller. In the measured cell, the relaxed fractional coordinates put every atom but H within 0.30 Å of its measured place, and every H within 0.47 Å. A measured place of H is often rough, above all where it was found with X-rays, which hardly see H and put it too near the atom that it is bonded to."], "notes_on_the_results": {"notes": ["DFT reaches this structure both by itself and after a learned potential has taken the relaxation's first steps. No distortion of lower symmetry was looked for, except any that an order of spins or orbitals brings, so the crystal may be unstable against one.", "Some of its opposed spins lie within one molecule or ion, so they may only be paired there, with no long-range order.", "Its volume ends 8% smaller and its cell's a ends 6% shorter than in the measured structure from which it began. The calculation leaves out thermal and zero-point expansion.", "Through its 1 N and 4 O, Cu shares an edge with 1 Cu. That count leaves out C.", "The strongest bonds, judged by their lengths, form separate Cu₂C₁₈O₆N₂H₂₂ groups, and the shortest contact between those is H–H at 2.22 Å. Between atoms other than H it is Cu–C at 3.18 Å.", "The band gap is direct, at the zone-boundary point k = (0.5, 0, 0). The valence bands are as high at the zone-boundary point k = (0, 0.5, −0.5), to within 0.01 eV. Here k is in the reciprocal axes of the conventional cell."]}, "run_times": {"relaxation_and_ground_state": ["The learned potential PET-MAD, first guess at the structure, which DFT may not use (50 atoms): 35 s on 4 vCPUs (AMD EPYC).", "r²SCAN+rVV10 single point, 40 runs: from 6 s (50 atoms, 18 k-points, light settings) to 72 s (50 atoms, 48 k-points, spin-polarised, light settings) on 16 vCPUs, summing to 11 min.", "r²SCAN+rVV10 relaxation, 9 runs (50 atoms, spin-polarised): from 12 s (18 k-points, 2 steps) to 2.0 min (36 k-points, 15 steps) on 16 vCPUs (AMD EPYC), summing to 8.0 min.", "r²SCAN+rVV10 single point with band energies, 2 runs (50 atoms, 96 k-points, spin-polarised): 1.7 min (bands at 107 k-points) and 1.9 min (bands at 62 k-points) on 16 vCPUs (AMD EPYC).", "Together these used 6.1 vCPU-hours."]}}